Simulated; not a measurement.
{"material": "amorphous Ge₂₂Sb₂₀S₃₉Se₁₉", "nominal_atomic_percent": {"Ge": 22.0, "S": 39.0, "Sb": 20.0, "Se": 19.0}, "how_its_cells_were_made": "A learned potential (a NEP) cooled 6 melts of about 100 atoms (starting temperature 1200 K) at 0.7 K/ps, under 0.3 GPa, and another, PET-MAD, annealed them. VASP, in r²SCAN+rVV10 without spin, then relaxed each glass's atoms and volume at 0 K. The melts were cooled under a load, which was chosen to bring six trial glasses near their measured densities. So fast a quench leaves more disorder than a real glass has, and the composition may really crystallise or unmix.", "cell": "Number 3 of 6. One cell's values scatter about the glass's.", "atoms_in_the_cell": {"Ge": 22, "S": 39, "Sb": 20, "Se": 19}, "structure": {"method": "A learned potential's quench, last relaxed in r²SCAN+rVV10 by our DFT code.", "cubic_cell_side_angstrom": 13.995, "positions_angstrom": {"Ge": [[8.06, 12.18, 10.05], [6.63, 9.47, 5.05], [7.58, 5.7, 1.63], [3.23, 3.97, 3.05], [5.63, 4.75, 10.48], [3.13, 4.94, 10.26], [13.82, 1.32, 12.44], [10.18, 7.72, 13.82], [11.2, 1.5, 5.25], [3.29, 3.3, 7.31], [8.51, 13.35, 13.1], [9.12, 7.59, 7.97], [6.32, 2.83, 2.93], [9.03, 4.45, 12.68], [4.12, 7.99, 8.21], [6.94, 1.81, 11.46], [13.44, 5.52, 6.16], [0.91, 11.61, 5.5], [7.55, 12.43, 6.33], [3.46, 10.3, 13.52], [11.84, 12.25, 4.08], [3.79, 11.33, 6.95]], "S": [[13.81, 3.82, 7.59], [9.17, 12.95, 7.85], [4.98, 2.87, 11.88], [9.57, 12.7, 0.9], [5.86, 6.46, 2.75], [11.41, 10.44, 2.83], [2.62, 9.59, 7.72], [10.39, 13.91, 3.85], [4.57, 7.34, 11.76], [13.44, 7.47, 7.37], [10.21, 6.3, 12.06], [3.16, 13.04, 8.24], [12.79, 0.52, 6.51], [3.9, 10.72, 11.31], [8.07, 11.35, 4.54], [1.73, 5.58, 11.9], [1.81, 8.78, 13.66], [2.17, 2.97, 9.44], [11.53, 4.74, 1.17], [0.02, 12.74, 3.42], [10.39, 5.79, 8.39], [2.46, 6.51, 8.75], [9.56, 2.61, 6.27], [6.55, 0.38, 6.17], [1.37, 5.52, 4.98], [2.82, 7.97, 3.09], [7.13, 5.37, 13.47], [1.04, 5.3, 1.21], [8.33, 3.79, 2.61], [6.22, 0.63, 2.72], [9.71, 13.35, 11.24], [4.94, 3.44, 1.24], [1.82, 2.26, 12.92], [4.78, 7.11, 6.23], [11.8, 11.39, 6.11], [9.1, 9.45, 12.95], [7.21, 6.85, 8.91], [0.42, 9.41, 4.75], [7.63, 1.38, 13.53]], "Sb": [[0.67, 11.67, 11.63], [3.93, 7.1, 1.17], [12.02, 9.16, 5.03], [10.69, 2.76, 0.02], [0.48, 2.17, 5.83], [2.17, 7.92, 11.24], [8.11, 10.64, 0.89], [4.23, 1.0, 1.23], [11.39, 5.43, 4.57], [12.47, 6.52, 9.41], [6.67, 5.62, 6.68], [5.62, 9.02, 10.37], [3.01, 0.74, 6.39], [12.48, 11.78, 13.57], [13.17, 5.65, 13.61], [8.13, 1.33, 7.83], [11.61, 9.09, 10.58], [3.05, 1.25, 11.02], [0.36, 10.83, 1.67], [0.52, 6.86, 3.09]], "Se": [[6.68, 11.86, 13.07], [5.14, 3.56, 4.82], [12.49, 8.21, 0.15], [12.14, 3.08, 3.76], [13.14, 0.19, 0.38], [9.28, 7.33, 1.99], [3.39, 11.53, 4.67], [6.24, 0.03, 10.13], [5.18, 9.42, 0.88], [2.38, 1.61, 2.89], [13.68, 10.31, 9.65], [5.67, 3.5, 8.23], [6.16, 10.68, 7.38], [9.97, 9.66, 8.64], [0.21, 0.03, 10.49], [2.46, 12.21, 0.56], [8.57, 7.84, 5.66], [12.19, 2.95, 11.85], [8.43, 3.46, 10.54]]}}, "density": {"method": "The volume that VASP's r²SCAN+rVV10 gave after the learned potential's quench.", "known_error": "It was about 4% under the measured density in 32 chalcogenide glasses and films.", "g_per_cm3": 4.11}, "thermal_conductivity": {"method": "Calculated by the harmonic theory of Allen and Feldman, in r²SCAN+rVV10 without spin, by our plane-wave PAW DFT code. That relaxed the cell's atoms again at its volume, to 0.003 eV/Å, and found its force constants by perturbation theory, at 300 eV and Γ. They were interpolated to 4×4×4 wavevectors, with the long-ranged forces of the Born charges. A mode's diffusivity sums its couplings to the others by the heat flux, and we gave that sum's delta function a Gaussian's standard deviation of 0.48 meV, which is four spacings of the lower half of the modes. The modes have Bose–Einstein statistics, and the structure is frozen at every temperature. Anharmonicity, the long free paths of sound waves, any electrons' heat and a film's interfaces are left out.", "known_error": "It usually reads low, and it failed its check on changes. For about 35 chalcogenide glasses and films at room temperature, it gave a median of about 0.75 of the measured value, and 0.6 to 1.15 for eight in ten. Most bulk selenides read about 0.7, as did Ge₂Sb₂Te₅, the best-measured film, while one laboratory's films and two Te-rich glasses mostly read high. It followed the changes among bulk Ge–Ga–Se glasses, but among like tellurides it did worse than assuming none. Other temperatures are unchecked, and many such glasses soften or crystallise below 600 K.", "at_300_k_w_per_m_k": 0.171, "along_x_y_and_z_at_300_k_w_per_m_k": [0.18, 0.19, 0.144], "by_temperature_w_per_m_k": {"100 K": 0.148, "150 K": 0.16, "200 K": 0.166, "250 K": 0.169, "300 K": 0.171, "400 K": 0.173, "500 K": 0.174, "600 K": 0.175}}, "dielectric_response": {"method": "Perturbation theory in r²SCAN+rVV10 by our DFT code, on one shifted k-point, with the ions' part from the harmonic modes at Γ. One soft mode can dominate that part in a cell.", "known_error": "These weren't checked against measurements, and defect levels in a quenched cell's gap can inflate them. In 99 chalcogenide cells the electronic constant was a median 6% above that of a method in VASP, and the static one 9%.", "electronic_dielectric_constant": 8.47, "static_dielectric_constant": 15.9, "mean_born_charges_e": {"Ge": 2.5, "S": -1.87, "Sb": 2.51, "Se": -1.7}}, "run_times": ["r²SCAN+rVV10 relaxation, perturbation theory with a field and Allen–Feldman sums in our DFT code (100 atoms): 875 s on 16 vCPUs (AMD EPYC)."]}